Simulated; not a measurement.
{"formula": "MnIn2F8", "space_group": "C2/m", "property": "refractive index and optical absorption", "method": {"name": "r²SCAN+U by independent particles, moved to HSE06's gap, without excitons, local fields, phonons or spin–orbit coupling", "program": "dft", "known_error": "We have no test on magnets, and in our tests on 54 other crystals with direct gaps over 1.2 eV, it missed the refractive index measured below the gap by 3% on average."}, "notes": ["In a magnet one shift for all transitions is crude, and those within an ion's own shell, which colour many such crystals, are missing.", "Spin–orbit coupling, which is left out, may change the gap and this spectrum.", "The onsets share the error of HSE06's gap. We have no test on such magnets, and in our tests on 44 magnetic insulators of 3d metals HSE06 missed the measured gap by 0.7 eV on average.", "The remaining notes are on the crystal's structure and ground state.", "In our tests on five chlorides and bromides, the gap in r²SCAN with a U was up to 1.5 eV too narrow. We have tested no fluoride, whose gap may be several eV too narrow.", "r²SCAN+U can choose the wrong magnetic order, or give one to a crystal that really has none."], "structure": {"cell": {"a": 8.867, "b": 6.678, "c": 5.153, "beta": 104.16}, "sites": [["Mn", "2a", 0, 0, 0], ["In", "4i", 0.3201, 0, 0.5631], ["F", "4i", 0.1661, 0, 0.7964], ["F", "4i", 0.4361, 0, 0.252], ["F", "8j", 0.1455, 0.1939, 0.2988]], "relaxed_in": "r²SCAN+U (U = 1.7 eV on Mn)", "starting_structure": "a calculated one from the Alexandria database"}, "values": {"refractive_index_at_long_wavelengths": 1.52, "electronic_permittivity": 2.31, "refractive_index_at_589_nm": 1.54, "refractive_index_at_589_nm_by_polarisation": {"along b": 1.52, "at 32° from c": 1.52, "at 17° from a": 1.56}, "birefringence_at_long_wavelengths": 0.038, "birefringence_at_589_nm": 0.043, "abbe_number": 49, "onset_of_direct_absorption_at_1_per_μm_eV": 4.11, "onset_above_band_gap_eV": 0.9, "onset_of_direct_absorption_at_10_per_μm_eV": 7.0, "direct_absorption_at_589_nm_per_μm": 0, "efficiency_of_an_ideal_solar_cell_0.5_μm_thick_by_direct_absorption_percent": 0.3}, "ground_state": {"method": "r²SCAN+U", "program": "dft", "energy_above_hull_meV_per_atom": 21, "magnetic_order": "antiferromagnetic"}, "notes_on_the_results": {"notes": ["Every transition is moved up by 1.07 eV, which makes the least direct gap 3.41 eV, as in HSE06. The band gap in HSE06 is 3.21 eV, and without phonons nothing is absorbed between the two.", "The transition across r²SCAN+U's least direct gap is forbidden or nearly so: its Kane energy 2|p|²/m is under 0.01 eV. The first transition at that point whose mean Kane energy is 1 eV or more lies 2.80 eV higher.", "Direct absorption that is under 1 per μm, but can still matter in a thick piece, begins at the least direct gap of 3.41 eV.", "Some polarisation reaches 1 per μm at 3.86 eV, and at 4.54 eV all of them do, a spread of 0.68 eV. The first polarisation lies at 25° from a and the last along b, 90° apart."]}, "run_times": {"this_property": ["HSE06 single point with band energies (22 atoms, 3×3×3 k-mesh, bands at 5 k-points, spin-polarised): 52 s on 16 vCPUs (AMD EPYC).", "r²SCAN+U single point with independent-particle optics, 2 runs (22 atoms, 120 k-points, spin-polarised): 27 s (1 k-point for the optics, 42 empty bands) and 10 min (75 empty bands) on 16 vCPUs (AMD EPYC).", "Together these used 3.1 vCPU-hours."]}}